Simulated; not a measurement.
{"formula": "Ba4Sb2O9", "space_group": "P6_3/mmc", "property": "Bader charges", "method": {"name": "r²SCAN, with Bader's analysis of the density", "program": "our DFT code", "known_error": "In our tests on over 100 crystals, our DFT code's and VASP's mean charges of an element differed by 0.01 e in the median, and by about 0.3 e at most, in perchlorates, where our DFT code's match a calculation with all the electrons."}, "notes": ["A Bader charge is not an oxidation state: in a salt it's usually smaller, and in an alloy it also counts how the atoms share the space.", "Our own script averages the atoms' charges, and gives any maximum of the density on a bond between two like atoms of a non-metal or metalloid to those atoms.", "The values leave out spin–orbit coupling.", "The remaining notes are on the crystal's structure and ground state.", "A real form can lie above another if it is made at high pressure or temperature. DFT can also misrank two forms, as r²SCAN puts rutile above anatase, and hcp Co above bcc.", "The gap in r²SCAN is typically 20 to 30% too narrow, by our tests."], "structure": {"cell": {"a": 6.022, "c": 16.862}, "sites": [["Ba", "2a", 0, 0, 0], ["Ba", "2b", 0, 0, 0.25], ["Ba", "4f", "1/3", "2/3", 0.1288], ["Sb", "4f", "1/3", "2/3", 0.6633], ["O", "6h", 0.5199, 0.0398, 0.25], ["O", "12k", 0.1712, 0.3424, 0.6104]], "relaxed_in": "r²SCAN", "starting_structure": "a calculated one from the Materials Project"}, "values": {"mean_charges_e": {"Ba": 1.61, "Sb": 2.95, "O": -1.37}, "mean_basin_volumes_Å3": {"Ba": 25.6, "Sb": 9.2, "O": 16.0}}, "ground_state": {"method": "r²SCAN", "program": "our DFT code", "energy_above_hull_meV_per_atom": 16, "magnetic_order": "none"}, "notes_on_the_results": {"notes": ["The remaining notes are on the crystal's structure and ground state.", "The crystal lies 16 meV per atom above another structure of this formula, one built by analogy with a form of Ba₄Ta₂O₉, in space group P6_3/m."]}, "run_times": {"this_property": ["Our DFT code, r²SCAN single point with Bader charges (30 atoms, 108 k-points): 12 s on 16 vCPUs (AMD EPYC)."]}}